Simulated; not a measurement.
{"formula": "Sr2BiGaS5", "space_group": "Cmc2_1", "property": "dielectric response", "method": {"name": "r²SCAN perturbation theory for the field, and r²SCAN+rVV10 finite displacements for the vibrations, at 0 K", "program": "dft", "known_error": "In our tests of r²SCAN on salts of Pb or Bi, without spin–orbit coupling, the static permittivity was typically 17% from the measured one and up to 68% (12 crystals), and no electronic permittivity under 10 was compared with a measurement."}, "notes": ["r²SCAN can greatly overstate the polar distortion of a salt of Pb or Bi, and the frequencies and the static permittivity may then be well off.", "The indices and the reflectance, at normal incidence, hold well below the gap and above the vibrations, and the polarisability is by Clausius and Mossotti's relation. A single permittivity is a mean over directions, and the single index and the reflectance follow from the mean electronic permittivity. The principal indices are listed lowest first, and the birefringence is their spread.", "Tensors have x along a and y in the plane of a and b, and a Born tensor is that of the atom at its site's listed position, with a row for each direction of the field. An element's sites are numbered in the structure's order.", "The listed frequencies are harmonic, at Γ and transverse, with each degenerate set given once. Stability away from Γ wasn't calculated.", "The static permittivity is for a cell that keeps its shape, so it leaves out any part from a piezoelectric strain."], "caution": "The crystal's structure or ground state is in some doubt; see the notes after the results.", "structure": {"cell": {"a": 3.958, "b": 17.678, "c": 12.447}, "sites": [["Sr", "4a", 0, 0.1125, 0], ["Sr", "4a", 0, 0.1258, 0.3531], ["Bi", "4a", 0, 0.2044, 0.6498], ["Ga", "4a", 0, 0.4492, 0.2617], ["S", "4a", 0, 0.0275, 0.6642], ["S", "4a", 0, 0.2875, 0.9975], ["S", "4a", 0, 0.3242, 0.3153], ["S", "4a", 0, 0.3506, 0.6747], ["S", "4a", 0, 0.4922, 0.9203]], "relaxed_in": "r²SCAN+rVV10", "starting_structure": "a calculated one from the Alexandria database"}, "values": {"static_permittivity": 20.2, "electronic_permittivity": 6.25, "ionic_permittivity": 13.9, "refractive_index": 2.5, "principal_refractive_indices": [2.404, 2.473, 2.62], "birefringence": 0.216, "reflectance_below_the_gap": 0.184, "electronic_polarisability_Å3_per_formula_unit": 33.1, "static_permittivity_tensor": [[26.4, 0, 0], [0, 18.3, 0], [0, 0, 15.9]], "electronic_permittivity_tensor": [[6.86, 0, 0], [0, 6.12, 0], [0, 0, 5.78]], "born_charges_e": [{"site": "Sr1", "mean": 2.66, "tensor": [[2.38, 0, 0], [0, 2.62, 0.18], [0, 0.29, 2.98]]}, {"site": "Sr2", "mean": 2.69, "tensor": [[2.59, 0, 0], [0, 2.81, -0.31], [0, 0.34, 2.66]]}, {"site": "Bi", "mean": 4.24, "tensor": [[5.68, 0, 0], [0, 3.79, -0.48], [0, -0.38, 3.25]]}, {"site": "Ga", "mean": 2.5, "tensor": [[3.05, 0, 0], [0, 2.59, 0.17], [0, 0.48, 1.87]]}, {"site": "S1", "mean": -2.29, "tensor": [[-2.82, 0, 0], [0, -2.66, 0.02], [0, -0.11, -1.4]]}, {"site": "S2", "mean": -2.67, "tensor": [[-4.0, 0, 0], [0, -1.32, 0.1], [0, 0.22, -2.69]]}, {"site": "S3", "mean": -2.73, "tensor": [[-3.23, 0, 0], [0, -2.31, -0.31], [0, -0.45, -2.64]]}, {"site": "S4", "mean": -2.33, "tensor": [[-1.8, 0, 0], [0, -3.16, -0.28], [0, -0.08, -2.03]]}, {"site": "S5", "mean": -2.07, "tensor": [[-1.85, 0, 0], [0, -2.36, 0.06], [0, 0.26, -2.01]]}], "infrared_active_frequencies_cm-1": [32, 53, 58, 62, 72, 78, 84, 89, 92, 93, 99, 105, 105, 110, 117, 125, 140, 142, 160, 165, 177, 178, 184, 187, 198, 198, 219, 223, 226, 251, 252, 255, 269, 274, 285, 285, 300, 304, 318, 321, 376, 392], "permittivity_that_each_adds": [0.56, 0.07, 0.03, 1.3, 1.53, 0.12, 0.0, 0.66, 0.29, 0.53, 0.11, 0.05, 0.47, 0.12, 0.05, 3.43, 0.07, 0.02, 0.05, 0.24, 0.37, 0.03, 0.1, 0.57, 0.48, 0.98, 0.47, 0.38, 0.08, 0.1, 0.02, 0.0, 0.29, 0.0, 0.11, 0.01, 0.04, 0.0, 0.11, 0.01, 0.07, 0.01], "other_optical_frequencies_cm-1": [46, 76, 83, 97, 144, 189, 194, 221, 270], "highest_polar_longitudinal_frequency_cm-1": 393}, "ground_state": {"method": "r²SCAN+rVV10", "program": "dft", "energy_above_hull_meV_per_atom": 4, "magnetic_order": "none"}, "notes_on_the_results": {"notes": ["Of the 13.9 that the ions add to the mean permittivity, 3.43 comes from the vibration at 125 cm⁻¹ (kinetic energy 92% S), 1.53 from that at 72 cm⁻¹ (38% S, 35% Sr, 15% Ga and 12% Bi) and 1.30 from that at 62 cm⁻¹ (62% Bi and 23% Sr). The lowest vibration that adds 0.1 or more is at 32 cm⁻¹ (40% Bi, 38% S and 15% Ga), and adds 0.56. The polar vibrations' mean frequency, weighted by what each adds and taken over inverse squares, is 88 cm⁻¹.", "The lowest optical vibration's kinetic energy is 40% Bi, 38% S and 15% Ga, and the highest one's 69% S and 31% Ga.", "The remaining notes are on the crystal's structure and ground state.", "Spin–orbit coupling narrows the gap in r²SCAN+rVV10 little, if at all. In our tests on such compounds of Pb, Bi or Po, that gap was typically 20 to 30% narrower than HSE06's, which may itself be too wide."]}, "run_times": {"this_property": ["r²SCAN+rVV10 finite-difference Γ-point phonons with their ground state (18 atoms, 40 k-points): 2.7 min on 16 vCPUs (AMD EPYC).", "r²SCAN DFPT permittivity and Born charges with their ground state (18 atoms, 40 k-points, further k-points of its own for the field's response): 69 s on 16 vCPUs (AMD EPYC).", "Together these used 62 vCPU-minutes."]}}